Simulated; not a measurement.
{"compound": "Ni3(hfac)6", "formula": "C30H6F36Ni3O12", "g_per_mol": 1418.4, "ligands_with_charges_guessed_from_their_bond_lengths": {"hfac": "FC(F)(F)C(=O)C=C([O-])C(F)(F)F, bound 2 by 2 O, 3 by 2 O to 2 metal atoms, 1 by 2 O to 3 metal atoms"}, "crystal": "The start is a measured structure (at 120 K, Haitao Zhang et al., 2008, doi:10.1021/ic801320p; COD 4306499). Some of its sites were disordered, and only one of each was kept. As it's used here, it's in P2_1/c and is made of molecules, with 4 C30H6F36Ni3O12 in a primitive cell.", "method": "Plane-wave PAW DFT in VASP 6.6.1, at 520 eV, without spin–orbit coupling. rev-vdW-DF2 relaxed the crystal, with its cell and in its starting symmetry unless a mode at Γ proved clearly unstable, and the free molecule. r²SCAN-D4, r²SCAN+rVV10 and, in all but the dearest crystals, PBE0-D4 are single points on those structures. The compound is taken to stay this crystal and to evaporate whole: melting, other crystal forms, the loss of a ligand and decomposition weren't calculated, so a value doesn't show that it can be sublimed. Each molecule is in a cube that keeps it over 9 Å from its images, with a dipole correction. The crystal's k-mesh is 2×1×1 for its energies, in a primitive cell of 13.5×17.3×19.0 Å, and repeats over at least 10.5 Å for its relaxation. This crystal has no PBE0-D4, as it would probably have taken over 10 hours on the one machine of 32 CPUs that a run has. No other size of molecule was tried in the vapour. Its vibrations weren't calculated, so it has no vapour pressure, and the crystal's stability is untested.", "known_errors": ["In a check against measurements, rev-vdW-DF2 met our marks for enthalpies and temperatures, but missed our mark for changes between like compounds. They're mostly halides, carbonyls, cyclopentadienyls and β-diketonates, with no amide or alkoxide. Some vibrations, single points and gases' shapes were redone after its first scores.", "On 69 measured crystals the enthalpy's mean error was 13% in rev-vdW-DF2, 13% in r²SCAN-D4, 19% in r²SCAN+rVV10 and 11% in PBE0-D4, with biases of +8%, +3%, +17% and +3%. Part of that is the measurements', as two of one compound differ by 13% on average, in the 39 that have several. In rev-vdW-DF2 the change between 92 like pairs was off by 14 kJ/mol (81% of its mean size), with the right sign in 40 of the 53 changes of 10 kJ/mol or more.", "On 29, the kelvins at which a measured pressure is reached were off by 8%, 12%, 8% and 12%, in that order of methods, and the pressures by a mean 1.0, 1.6, 1.0 and 1.7 powers of ten. For the 16 metal-organics, hypothetical packings included, log10 of the calculated pressure over the measured one averaged +1.2, +1.9, +0.1 and +2.4, and 9 M(acac)3's entropies of sublimation were 12 to 20% too high, which r²SCAN+rVV10's high enthalpies offset.", "Hypothetical packings were off by 24% in 25 enthalpies and 15% in 6 temperatures, in rev-vdW-DF2. The worst temperature, ZrBr4's, was off by -44%.", "A second DFT program, our DFT code, repeated 44 early crystals' static energies on the same structures. It differed by a mean 1.5% in r²SCAN+rVV10, but was always lower in rev-vdW-DF2: by 4 to 7% for compounds with carbon, and by up to 18% for halides.", "In small crystals, 680 eV (six tested) or finer grids (five) moved the static energies by 0.6% at most. Another 3 Å on the least vacuum and the mesh's least repeat (eleven) moved them by up to 0.3%, or 2% in SbI3. A larger cell for the vibrations moved six crystals' entropies by up to 1.6%, and their lowest optical modes by up to 7%, but in 39 whose first cell had forces of over 0.04 eV/Å it moved the entropy by up to 6%, and in 17 of those a low mode by 10 to 58%. ", "For a random 30 early molecules of over 35 atoms, a longer search of the gas's shapes, from another seed, gained at most 0.6 kJ/mol (0.3% of the static energy). "], "spin": {"net_unpaired_electrons": "6", "about": "The lowest that a first search found in r²SCAN, for the molecule in its starting shape. It's held in both phases, with the crystal's molecules parallel. The others may differ in a metal's own spin, and so needn't be a ladder of couplings. A second search started with some metals' moments reversed or lowered, and the others are the lowest from both. The monomer's spin was chosen separately.", "others_in_kJ_per_mol_above_it": {"2 (partly opposed)": 1, "0 (opposed spins)": 73, "4": 78, "8": 241, "0": 453}}, "sublimation": [{"change": "Ni3(hfac)6, crystal → Ni3(hfac)6, gas", "static_energy_kJ_per_mol": {"rev-vdW-DF2": 164.7, "r²SCAN-D4": 164.6, "r²SCAN+rVV10": 212.2, "range": "47.6 kJ/mol, 26% of their mean size"}, "enthalpy_at_298_K_kJ_per_mol_guessed_as_2RT_less": {"rev-vdW-DF2": 159.7, "r²SCAN-D4": 159.6, "r²SCAN+rVV10": 207.2, "range": "47.6 kJ/mol, 27% of their mean size"}}, {"change": "1/3 Ni3(hfac)6, crystal → NiC10F12H2O4 (the monomer), gas", "static_energy_kJ_per_mol": {"rev-vdW-DF2": 57.1, "r²SCAN-D4": 127.1, "r²SCAN+rVV10": 149.4, "range": "92.3 kJ/mol, 83% of their mean size"}, "enthalpy_at_298_K_kJ_per_mol_guessed_as_2RT_less": {"rev-vdW-DF2": 52.1, "r²SCAN-D4": 122.1, "r²SCAN+rVV10": 144.4, "range": "92.3 kJ/mol, 87% of their mean size"}}], "parts_of_the_first_static_energy_kJ_per_mol": {"parting_the_rigid_molecules_in_rev-vdW-DF2": 189.3, "their_relaxing_in_the_gas_in_rev-vdW-DF2": -24.7, "the_D4_term_of_r²SCAN-D4": 123.0}, "in_rev-vdW-DF2": {"mean_bonds_Å": {"measured": {"Ni–O": 2.032}, "relaxed_crystal": {"Ni–O": 2.027}, "gas": {"Ni–O": 2.028}}, "crystal": {"density_g_per_cm3": 2.15, "short_contacts_between_molecules_Å": {"F···H": 2.28, "F···F": 2.67, "F···C": 3.0, "Ni···F": 3.91}, "space_group": "P2_1/c", "hall_symbol": "-P 2ybc", "cell_Å_and_degrees": [13.491, 17.288, 21.593, 90.0, 119.545, 90.0], "fractional_sites": "Ni 0.7878 0.2230 0.5742; Ni 0.6701 0.4600 0.3626; Ni 0.7457 0.3413 0.4686; F 0.8676 0.9885 0.5105; F 0.8252 0.9508 0.5918; F 0.0044 0.9586 0.6180; F 0.1169 0.1337 0.8180; F 0.0646 0.2554 0.8022; F 0.1814 0.2125 0.7663; F 0.7693 0.6117 0.2030; F 0.9220 0.6321 0.3070; F 0.8853 0.5157 0.2602; F 0.6411 0.7636 0.3493; F 0.6238 0.7056 0.4341; F 0.4879 0.6950 0.3227; F 0.4803 0.1386 0.6046; F 0.5894 0.0388 0.6158; F 0.4276 0.0563 0.5167; F 0.3509 0.4662 0.1433; F 0.2421 0.4097 0.1792; F 0.2798 0.5341 0.1981; F 0.1098 0.2054 0.4904; F 0.0985 0.2284 0.5869; F 0.0086 0.1288 0.5191; F 0.6400 0.1751 0.3442; F 0.4906 0.2451 0.3234; F 0.4836 0.1180 0.3277; F 0.8847 0.3650 0.7264; F 0.6986 0.3811 0.6637; F 0.8130 0.4815 0.7021; F 0.3508 0.4113 0.4307; F 0.4604 0.3087 0.4565; F 0.5303 0.4177 0.5139; F 0.6710 0.3520 0.2388; F 0.8546 0.3499 0.2749; F 0.7577 0.2414 0.2501; F 0.8425 0.6255 0.5232; F 0.0116 0.5727 0.5853; F 0.9236 0.5696 0.4684; O 0.8222 0.1186 0.5560; O 0.9182 0.2302 0.6672; O 0.6662 0.1808 0.5901; O 0.7604 0.4938 0.3203; O 0.6361 0.5643 0.3824; O 0.5253 0.4567 0.2722; O 0.8900 0.2818 0.5124; O 0.6767 0.2350 0.4707; O 0.7634 0.3475 0.5663; O 0.6011 0.4124 0.4177; O 0.7254 0.3401 0.3713; O 0.8182 0.4439 0.4733; C 0.9825 0.0994 0.6726; C 0.7201 0.6293 0.3211; C 0.5485 0.1392 0.4685; C 0.4083 0.4264 0.3248; C 0.8911 0.2623 0.4023; C 0.8506 0.4731 0.5908; C 0.9009 0.0773 0.6037; C 0.9863 0.1744 0.6982; C 0.7673 0.5642 0.3065; C 0.6577 0.6243 0.3567; C 0.5842 0.1428 0.5418; C 0.4305 0.4471 0.2694; C 0.9315 0.2537 0.4753; C 0.5957 0.1857 0.4376; C 0.8050 0.4077 0.6054; C 0.4925 0.4104 0.3937; C 0.7953 0.3057 0.3564; C 0.8541 0.4870 0.5283; C 0.9004 0.9929 0.5805; C 0.0873 0.1948 0.7720; C 0.8367 0.5803 0.2686; C 0.6031 0.6984 0.3662; C 0.5187 0.0937 0.5698; C 0.3249 0.4640 0.1959; C 0.0392 0.2039 0.5185; C 0.5516 0.1803 0.3574; C 0.8004 0.4080 0.6754; C 0.4577 0.3873 0.4491; C 0.7682 0.3129 0.2786; C 0.9082 0.5646 0.5258; H 0.0460 0.0573 0.7066; H 0.7326 0.6858 0.3038; H 0.4804 0.0996 0.4350; H 0.3200 0.4229 0.3124; H 0.9394 0.2351 0.3798; H 0.8848 0.5181 0.6313"}, "gas": {"Ni3(hfac)6": {"search": "The learned potential OrbMol-v2 relaxed 24 shaken starts, with any groups turned, and no other isomer tried. DFT relaxed the shape that it has in the crystal's start, and the potential's lowest. The first ended lower, by 2.9 kJ/mol.", "ligand_atoms_at_bonding_distance": "Ni has 6 O (×3)", "dipole_D_in_r²SCAN": 0.87, "structure_Å": "Ni 1.358 1.562 -1.932; Ni -1.376 -1.552 1.932; Ni 0.037 -0.032 -0.001; F 4.531 4.672 -0.488; F 3.369 5.646 -2.079; F 5.383 4.872 -2.500; F 5.429 1.111 -5.192; F 3.460 0.388 -5.841; F 4.594 -0.725 -4.322; F -0.272 -5.024 5.692; F 1.390 -3.866 4.841; F -0.091 -2.880 6.131; F -3.657 -6.195 2.765; F -3.322 -5.635 0.669; F -4.794 -4.537 1.878; F -1.309 3.994 -4.948; F 0.422 5.247 -4.430; F -1.539 5.654 -3.530; F -4.736 0.659 4.386; F -6.232 0.261 2.828; F -5.412 -1.399 4.009; F 4.964 -0.141 1.364; F 4.531 0.530 -0.682; F 4.589 1.987 0.961; F -0.339 3.381 1.904; F -2.188 2.407 1.226; F -1.921 4.570 0.951; F 1.207 -1.767 -4.674; F -0.061 0.029 -4.578; F -0.978 -1.966 -4.572; F -4.771 0.557 -1.553; F -2.729 1.359 -1.668; F -3.120 -0.733 -2.214; F -0.537 0.441 4.519; F 1.496 -0.310 4.900; F 1.158 1.836 4.571; F -0.639 -5.027 -0.680; F 1.549 -4.838 -0.775; F 0.494 -4.450 1.112; O 2.581 3.004 -1.454; O 2.534 0.740 -3.214; O 0.412 2.743 -3.182; O -0.421 -2.347 3.402; O -2.398 -3.154 1.490; O -2.890 -0.843 2.960; O 2.004 0.249 -0.145; O 0.086 2.014 -0.450; O 0.055 -0.166 -1.977; O -1.966 -0.579 0.283; O -0.042 0.154 1.969; O 0.244 -1.985 0.330; C 4.116 2.547 -3.248; C -1.770 -4.332 3.493; C -0.826 3.951 -1.501; C -4.177 -0.121 1.052; C 2.304 0.592 2.220; C 0.240 -2.558 -2.010; C 3.585 3.286 -2.187; C 3.576 1.320 -3.655; C -0.765 -3.455 3.921; C -2.498 -4.119 2.318; C -0.328 3.692 -2.798; C -3.947 -0.418 2.414; C 2.716 0.503 0.886; C -0.626 3.088 -0.437; C 0.140 -1.290 -2.587; C -3.177 -0.177 0.096; C 0.995 0.414 2.676; C 0.285 -2.821 -0.636; C 4.237 4.630 -1.811; C 4.281 0.520 -4.767; C 0.071 -3.819 5.164; C -3.575 -5.143 1.909; C -0.702 4.664 -3.939; C -5.104 -0.216 3.419; C 4.221 0.723 0.619; C -1.277 3.380 0.921; C 0.084 -1.230 -4.129; C -3.469 0.254 -1.347; C 0.759 0.585 4.191; C 0.421 -4.304 -0.229; H 5.000 2.923 -3.756; H -1.967 -5.227 4.075; H -1.427 4.843 -1.345; H -5.169 0.206 0.752; H 3.066 0.819 2.966; H 0.290 -3.412 -2.685"}, "NiC10F12H2O4 (the monomer)": {"search": "The learned potential OrbMol-v2 relaxed 24 shaken starts, with its groups turned and its ligands swung about the metal. DFT relaxed the shape that it has in the crystal's start, and the potential's lowest. They ended within 0.3 kJ/mol.", "net_unpaired_electrons": 0, "ligand_atoms_at_bonding_distance": "Ni has 4 O", "dipole_D": 0.04, "structure_Å": "Ni -0.002 -0.005 -0.005; F -1.672 -3.271 3.647; F -2.363 -3.558 1.581; F -3.072 -1.837 2.750; F 2.864 -1.954 3.838; F 3.047 0.187 3.376; F 3.827 -1.310 1.972; F -3.805 1.490 -1.926; F -3.162 -0.128 -3.266; F -2.855 1.969 -3.847; F 2.561 3.355 -1.568; F 1.660 3.358 -3.569; F 2.984 1.712 -2.965; O -1.137 -1.114 0.918; O 1.447 -0.290 1.083; O -1.455 0.296 -1.086; O 1.138 1.091 -0.932; C 0.408 -1.814 2.610; C -0.410 1.824 -2.606; C -0.826 -1.783 1.962; C 1.461 -1.048 2.111; C -1.469 1.069 -2.104; C 0.830 1.769 -1.971; C -1.997 -2.623 2.496; C 2.818 -1.038 2.833; C -2.840 1.105 -2.797; C 2.021 2.564 -2.526; H 0.547 -2.426 3.496; H -0.549 2.447 -3.485"}}}, "doubts": ["Some of these results are doubtful; see the notes after them."], "notes_on_the_results": {"doubts": ["The crystal wasn't fully relaxed, and has a force of 0.02 eV/Å."]}, "run_times": ["r²SCAN single point on a molecule, to choose its spin, in VASP, 9 runs (87 atoms): 437 to 1,088 s each on 32 vCPUs (AMD EPYC, Intel Xeon).", "rev-vdW-DF2 relaxation of a crystal and its cell in VASP, 6 runs (348 atoms): 12,847 to 16,305 s each on 32 vCPUs (AMD EPYC).", "single points on a crystal, up to r²SCAN+rVV10, in VASP (348 atoms): 11,165 s on 32 vCPUs (AMD EPYC).", "rev-vdW-DF2 single point on a molecule in its crystal's shape, in VASP (87 atoms): 1,330 s on 32 vCPUs (AMD EPYC).", "a search of a molecule's shapes, with the learned potential OrbMol-v2, 5 runs (29 to 87 atoms): 55 to 287 s each on 8 vCPUs (AMD EPYC, Intel Xeon).", "rev-vdW-DF2 relaxation of a molecule in VASP, 2 runs (87 atoms): 11,568 to 21,274 s each on 32 vCPUs (AMD EPYC, Intel Xeon).", "single points on a molecule, up to r²SCAN+rVV10, in VASP (87 atoms): 5,085 s on 32 vCPUs (AMD EPYC).", "single points on a molecule, up to PBE0, in VASP (87 atoms): 9,580 s on 32 vCPUs (AMD EPYC).", "r²SCAN single point on a molecule, to choose its spin, in VASP, 2 runs (29 atoms): 91 to 147 s each on 16 vCPUs (AMD EPYC).", "rev-vdW-DF2 relaxation of a molecule in VASP, 4 runs (29 atoms): 1,814 to 2,992 s each on 16 vCPUs (AMD EPYC, Intel Xeon).", "single points on a molecule, up to r²SCAN+rVV10, in VASP, 2 runs (29 atoms): 431 to 1,321 s each on 16 vCPUs (AMD EPYC, Intel Xeon).", "single points on a molecule, up to PBE0, in VASP (29 atoms): 352 s on 16 vCPUs (AMD EPYC)."]}